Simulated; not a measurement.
{"formula": "Ti6MoIr5", "space_group": "Cmmm", "property": "electric field gradients and quadrupole couplings", "method": {"name": "r²SCAN", "program": "dft", "known_error": "These runs use's own PAW data, which differ from the ground state's."}, "notes": ["The gradients are for atoms at rest. Vzz is the tensor's principal value of largest size. A coupling is the size of eQVzz/h, for the isotope's tabulated quadrupole moment Q (Stone, IAEA, INDC(NDS)-0833, 2021). A site's number counts its element's sites in the structure's order.", "Spin–orbit coupling is left out, which can move the gradients at and beside Ir. In our tests it moved some heavy elements' by next to nothing, and Bi's in Bi₂Se₃ by over half."], "caution": "Some of these results are doubtful; see the notes after them.", "structure": {"cell": {"a": 4.296, "b": 12.898, "c": 6.459}, "sites": [["Ti", "4k", 0, 0, 0.244], ["Ti", "8n", 0, 0.3338, 0.2466], ["Mo", "2b", 0.5, 0, 0], ["Ir", "2c", 0.5, 0, 0.5], ["Ir", "4i", 0, 0.1689, 0], ["Ir", "4j", 0, 0.1668, 0.5]], "relaxed_in": "r²SCAN", "starting_structure": "a calculated one from the Alexandria database"}, "values": {"sites": {"Ti1": {"Vzz_1e21_V_per_m2": -0.6, "asymmetry": 0.19, "isotope": "49Ti", "quadrupole_coupling_size_MHz": 3.6, "highest_NQR_line_MHz": 0.768}, "Ti2": {"Vzz_1e21_V_per_m2": -0.56, "asymmetry": 0.25, "isotope": "49Ti", "quadrupole_coupling_size_MHz": 3.33, "highest_NQR_line_MHz": 0.708}, "Mo": {"Vzz_1e21_V_per_m2": 5.74, "asymmetry": 0.1, "isotope": "95Mo", "quadrupole_coupling_size_MHz": 3.05, "highest_NQR_line_MHz": 0.914}, "Ir1": {"Vzz_1e21_V_per_m2": -12.8, "asymmetry": 0.03, "Vzz_axis": "along c", "isotope": "191Ir", "quadrupole_coupling_size_MHz": 253, "highest_NQR_line_MHz": 127}, "Ir2": {"Vzz_1e21_V_per_m2": 17.1, "asymmetry": 0.02, "Vzz_axis": "along c", "isotope": "191Ir", "quadrupole_coupling_size_MHz": 338, "highest_NQR_line_MHz": 169}, "Ir3": {"Vzz_1e21_V_per_m2": 1.01, "asymmetry": 0.24, "Vzz_axis": "along c", "isotope": "191Ir", "quadrupole_coupling_size_MHz": 19.9, "highest_NQR_line_MHz": 10.0}}}, "ground_state": {"method": "r²SCAN", "program": "dft", "energy_above_hull_meV_per_atom": 23, "magnetic_order": "none"}, "notes_on_the_results": {"notes": ["At Ir3, a coarser mesh of k-points changes the gradient by 11%.", "By Löwdin's projections in the DFT code, Ir1's d orbitals hold 7.97 electrons, and dxy + dx²−y² − (dxz + dyz)/2 − dz² is +0.01, with z along the axis of Vzz; Ir2's d orbitals hold 7.96 electrons, and dxy + dx²−y² − (dxz + dyz)/2 − dz² is −0.09, with z along the axis of Vzz; Ir3's d orbitals hold 8.03 electrons, and dxy + dx²−y² − (dxz + dyz)/2 − dz² is −0.09, with z along the axis of Vzz. These counts move charge from anions to cations, so they compare only between sites with like neighbours, and to about 0.03 electron. A positive imbalance makes Vzz more positive, but uneven p orbitals, which aren't counted, often outweigh it.", "The gradient at Ir1, Ir2 and Ir3 is less sure than the known error says.", "At Ti1, Ti2 and Mo, a coarser mesh of k-points may change the gradient by up to a quarter, or by 0.04 × 10²¹ V/m² where it is small."]}, "run_times": {"this_property": ["r²SCAN single point with electric field gradients (12 atoms, 1,050 k-points): 91 s on 4 vCPUs (Intel Xeon).", "r²SCAN single point with electric field gradients on a coarser k-mesh as a check (12 atoms, 480 k-points): 65 s on 4 vCPUs (Intel Xeon).", "r²SCAN single point (12 atoms, 480 k-points): 59 s on 4 vCPUs (AMD EPYC).", "Together these used 14 vCPU-minutes."]}}